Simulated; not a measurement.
{"formula": "ZnNiAlO4", "space_group": "C2/c", "property": "altermagnetism and spin splitting", "method": {"name": "r²SCAN+U (U = 2.4 eV on Ni)", "program": "dft", "known_error": "Its classing of a given order agreed with a second analysis for all 137 antiferromagnets in our tests, and r²SCAN overstated the largest splitting by 40% in the one metal that we set against photoemission (Yang et al., arXiv:2405.12575)."}, "notes": ["These values belong to the calculated collinear order, which may well not be the real one, and another order would have others.", "The remaining notes are on the crystal's structure and ground state.", "In our tests on oxides, the gap in r²SCAN with a U missed measured ones by 0.5 eV on average, and was about as often too wide as too narrow.", "r²SCAN+U can choose the wrong magnetic order, or give one to a crystal that really has none.", "With a U, an order of the d orbitals can distort a crystal far more than it really does."], "caution": "The crystal's structure or ground state is in some doubt; see the notes after the results.", "structure": {"cell": {"a": 8.001, "b": 8.002, "c": 5.756, "beta": 133.04}, "sites": [["Zn", "4e", 0, 0.3816, 0.25], ["Ni", "4c", 0.25, 0.25, 0], ["Al", "4a", 0, 0, 0], ["O", "8f", 0.0113, 0.2339, 0.9935], ["O", "8f", 0.2181, 0.0119, 0.9595]], "relaxed_in": "r²SCAN+U (U = 2.4 eV on Ni)", "starting_structure": "a guess, made by putting other elements into a structure that a learned potential had relaxed, and scaling its cell"}, "values": {"is_altermagnet": true, "largest_spin_moment_within_a_sphere_μB": 1.0, "wave_type": "d", "mean_splitting_in_the_top_1_eV_of_filled_states_eV": 0.07, "mean_splitting_in_the_bottom_1_eV_of_empty_states_eV": 0.078, "largest_splitting_in_those_filled_states_eV": 0.236, "is_clearly_below_other_sorts_of_order": null, "best_other_order_less_best_altermagnet_meV_per_magnetic_atom": 1.5}, "ground_state": {"method": "r²SCAN+U", "program": "dft", "energy_above_hull_meV_per_atom": 0, "magnetic_order": "antiferromagnetic", "kind_of_order_is_decided_in_this_method": false}, "notes_on_the_results": {"notes": ["In the calculated order, spins are opposed in all of the Ni–Ni pairs at 2.93 Å. The real crystal's pattern can be another.", "It is an altermagnet, of d-wave type. No translation or inversion takes one spin's atoms to the other's, but a twofold rotation does. So the two spins' bands are split, with a sign that changes across two surfaces through Γ. Of the orders that were searched, the best that isn't an altermagnet lies 1.5 meV per Ni higher. An order that alternates from cell to cell is no altermagnet. For each of the 5 distinct ways to double the cell, the one that is most like this order was also run, with no atom moved from this order's own relaxed structure. The lowest of those, which alternates across the (110) planes, lies 6.6 meV per Ni higher. The energy that is given for the best other order counts the lowest of the doubled cells too.", "The splittings leave out spin–orbit coupling, and are between each band and the same band of the other spin at its k-point. A mean splitting is over a mesh of 1,009 k-points that is skewed to keep off the planes where symmetry allows no splitting. The largest splitting found in the top 1 eV of the filled states is 0.24 eV, between −0.52 and −0.28 eV from the valence top, at a point near k = (0.39, 0.39, −0.5). Bands are paired in order of energy, which understates a splitting where they cross. Here k is in the reciprocal axes of the conventional cell.", "Its class and wave type belong to the distorted crystal, and can be others in space group Imma, with which the relaxation began.", "The remaining notes are on the crystal's structure and ground state.", "The crystal's relaxation began in space group Imma with 14 atoms in the primitive cell, and didn't keep that symmetry.", "Against the structure on which the magnetic orders were first compared, the lowest one's relaxation strains the crystal by up to 3.0% and shifts atoms by up to 0.07 Å."]}, "run_times": {"this_property": ["r²SCAN+U single point with band energies (14 atoms, 300 k-points, bands at 504 k-points, spin-polarised): 70 s on 16 vCPUs (AMD EPYC).", "r²SCAN+U single point, 6 runs (spin-polarised): from 18 s (14 atoms, 128 k-points) to 35 s (28 atoms, 64 k-points) on 16 vCPUs (AMD EPYC), summing to 2.5 min.", "Together these used 58 vCPU-minutes."]}}